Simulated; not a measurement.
{"formula": "Y8C5", "space_group": "C2/m", "property": "Bader charges", "method": {"name": "r²SCAN, with Bader's analysis of the density", "program": "our DFT code", "known_error": "In our tests on over 100 crystals, our DFT code's and VASP's mean charges of an element differed by 0.01 e in the median, and by about 0.3 e at most, in perchlorates, where our DFT code's match a calculation with all the electrons."}, "notes": ["Sites are numbered by element in the order of the structure's list, and are given only where an element's atoms differ by 0.05 e or more.", "A Bader charge is not an oxidation state: in a salt it's usually smaller, and in an alloy it also counts how the atoms share the space.", "Our own script averages the atoms' charges, and gives any maximum of the density on a bond between two like atoms of a non-metal or metalloid to those atoms.", "Electrons between the atoms, as in an electride, count as an atom's unless the density has a maximum there."], "structure": {"cell": {"a": 12.181, "b": 7.158, "c": 8.647, "beta": 133.87}, "sites": [["Y", "4i", 0.0184, 0, 0.318], ["Y", "4i", 0.4726, 0, 0.6644], ["Y", "8j", 0.2184, 0.2373, 0.165], ["C", "2a", 0, 0, 0], ["C", "4h", 0, 0.2567, 0.5], ["C", "4i", 0.2703, 0, 0.0031]], "relaxed_in": "r²SCAN", "starting_structure": "a calculated one from the Alexandria database"}, "values": {"mean_charges_e": {"Y": 1.47, "C": -2.36}, "charges_of_unlike_sites_e": {"Y1": 1.62, "Y2": 1.04, "Y3": 1.61, "C1": -2.41, "C2": -2.39, "C3": -2.3}, "mean_basin_volumes_Å3": {"Y": 20.1, "C": 22.2}}, "ground_state": {"method": "r²SCAN", "program": "our DFT code", "energy_above_hull_meV_per_atom": 56, "magnetic_order": "none"}, "run_times": {"this_property": ["Our DFT code, r²SCAN single point with Bader charges (13 atoms, 7×7×7 k-mesh): 13 s on 16 vCPUs (AMD EPYC)."]}}